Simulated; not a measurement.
{"property": "core-level binding energies and their shifts (XPS)", "surface": "bare monoclinic ZrO₂(-111)", "species": "Zr(NMe2)4 (tetrakis(dimethylamido)zirconium), after a reaction on the surface. It is split into C6H18N3Zr (bonded to the surface's O and Zr) and C2H6N (bonded to the surface's Zr). Within the adsorbate 1 Zr–N bond opened.", "structure_from": "r²SCAN+rVV10 in our DFT code relaxed it, after a search with a learned potential. That search was for the whole adsorbate and met this product on the way, so other products may lie lower, and the barrier to it wasn't calculated. In that functional it lies at -3.98 eV from the clean slab and the free adsorbate.", "series": ["Core levels of the products of the adsorption of compounds of Zr on bare monoclinic ZrO₂(-111), changing the ligands", "Core levels of the products of the adsorption of the compounds M(NMe2)4 on bare monoclinic ZrO₂(-111), changing the central atom M", "Core levels of the products of the adsorption of Zr(NMe2)4 on bare oxides, changing the oxide", "Core levels of the products of the adsorption of Zr(NMe2)4 on monoclinic ZrO₂(-111), changing how the surface is ended"], "slab": "The slab was cut from the bulk crystal, with 3 trilayers, of which the lowest is held. Its back is bare and relaxed. Here its cell has 72 O, 37 Zr, 8 C, 4 N and 24 H in all, on 1.33 nm², which makes 0.75 of the added species per nm².", "definition": "A binding energy is the energy that takes one electron out of that atom's core shell, with the other electrons relaxed and the nuclei held, as in the main line of an X-ray photoelectron spectrum (XPS). It counts from the clean face's vacuum level, with the substrate's own lines held where they are on the clean face, as spectra are aligned in practice. A measured spectrum counts from the sample's Fermi level, and so lies several eV lower, so it's the distances between the lines here, the substrate's included, that compare with one. A shift is this line less the other, so that a positive one is a higher binding energy. Its initial-state part is the change in the depth of the shell's Kohn–Sham level without a hole, and its final-state part is the rest, which is negative where the hole is better screened. Satellites, multiplets and vibrations are left out.", "method": "Plane-wave PAW DFT in VASP 6.6.1, in r²SCAN, HSE06 and PBEsol, all on that one structure, with a cutoff of 450 eV, real-space projectors, Gaussian smearing of 0.05 eV, the Γ point, and the Coulomb kernel cut off across the vacuum. The PAW files are O, Zr_sv, C, N_GW and H. Each energy is the difference of two self-consistent total energies, with and without the hole (ΔSCF). The hole is spherical and has no spin, and the rest of the core is frozen. The runs have no spin. The electron leaves the slab. Our own classical correction turns the thin slab, with a hole in every cell, into a thick solid with one hole. It treats the hole as a charge in a layered dielectric (after Komsa and Pasquarello, Phys. Rev. Lett. 110, 095505, 2013), whose permittivity is the slab's own answer to a field in r²SCAN. With a hole the bands' fillings are held, with few or no empty bands, so VASP's warnings of too few bands and of their order are expected. The energy is minimised until a step gains under 3 meV, or for at most 16 steps (twice, if those still gain over 30), in PBEsol from the ground state's orbitals, and then in each other functional from the last one's. That aims at the state which grows out of the ground state, though where the hole pulls an empty level down, electrons can drift into it. Charges are Bader's, from critic2, and count the hole's own. They're only a rough guide to a shift, since a hole makes its atom's basin swell, and the border between two atoms of one element moves easily. So a species' gain of Bader electrons overstates what the hole draws from the slab, most of all where its atom is bonded to the surface. A bond here is a distance within about 0.4 Å of the sum of two covalent radii.", "scale": "The calculation gives only differences, so each functional is made to match one measured line of each element, which no shift depends on: Zr 3d5/2 at 178.8 eV from the Fermi level in zirconium (as given by the X-Ray Data Booklet), with HSE06 made to match r²SCAN on ZrCl4 gas instead; N 1s at 405.52 eV in NH3 gas (as given by Jana and Herbert, 2023); C 1s at 290.84 eV in CH4 gas (as given by Wang and Chong, 2025); O 1s at 539.9 eV in H2O gas (as given by Ozaki et al., 2016). ", "known_errors": "Our lab check was on OH, water and small molecules on oxides, half of them on TiO₂. r²SCAN missed 14 measured shifts between two lines of one element in one sample by 0.30 eV on average, or 11% of their mean size (HSE06 by 0.31 eV and PBEsol by 0.29 eV), and by 1.1 at most, and had the right sign in 14 of the 14 of 0.2 eV or more. It missed 4 distances between lines of unlike elements by 0.34 eV on average, or 0.16% (HSE06 by 0.26 eV and PBEsol by 0.53 eV), and by 0.5 at most. That met our own marks. It had no case like this one, with such a species on this sort of substrate, so these values' errors may be larger. A transition metal's own line in a compound is less sure: r²SCAN missed 6 measured shifts of Ti, Cr, Fe and Co between gases by 0.45 eV on average, or 18% (HSE06 by 0.30 eV). The scale of Zr is set in a metallic crystal, and carries over to other materials less well. On such scales r²SCAN's binding energies of gases were off from measurements by -0.1 to +0.1 eV for Sn, -1.2 to -0.3 eV for Ti, -1.1 to -0.3 eV for Cr, +0.3 to +0.4 eV for Fe and +0.2 to +0.9 eV for Co (at most 0.3%), and no other element was tested. A distance between such a line and another element's has that error too, and shifts between like compounds should be surer. On the molecules by which we chose the PAW files, r²SCAN's shifts differed on average from those of all-electron PySCF, whose whole core relaxes, by 0.05 eV for Zr (2%; 4 molecules; 0.05 eV in the final-state part alone), 0.04 eV for N (1%; 8 molecules; 0.02 eV in the final-state part alone), 0.05 eV for C (1%; 10 molecules; 0.03 eV in the final-state part alone) and 0.03 eV for O (2%; 8 molecules; 0.05 eV in the final-state part alone). In tests on a few insulators and semiconductors, a line moved by 0.03 eV on average and 0.16 at most with the holes twice as far apart, at the same coverage (21 holes, in PBEsol); by 0.03 eV on average and 0.10 at most with a thicker slab (9 holes, in PBEsol); by 0.01 eV on average and 0.08 at most with a finer k-mesh (15 holes, in PBEsol); by 0.03 eV on average and 0.13 at most with a cutoff of 600 eV and exact projectors (9 holes, in r²SCAN). Between our thin slabs of one compound, the distance of the substrate's own lines from each other varies by up to about 0.4 eV (0.7 in SrTiO₃). No shift of a surface species from a free molecule was checked against measurements, and such a one also has the error of the face's vacuum level. The lines are for this coverage, and include the field of the species in the other cells. In three PBEsol tests outside metals, a quarter of the coverage moved a line by 0.14 to 0.37 eV, or 14 to 27% of the species' change to the vacuum level. A line also depends on its structure: bonds 0.02 Å shorter moved one molecule's Hf 4f by 0.22 eV.", "substrate": {"about": "Its own lines are of a hole on one atom near the clean slab's middle, which is only 4 Å under its outermost atoms, moved by their initial-state shifts to the mean of that element's atoms there.", "binding_energy_eV": {"Zr 3d5/2": {"r²SCAN": 186.73, "HSE06": 186.76, "PBEsol": 186.43}, "O 1s": {"r²SCAN": 535.15, "HSE06": 535.18, "PBEsol": 535.34}}, "standard_deviation_of_those_atoms'_levels_in_r²SCAN_eV": {"Zr": 0.09, "O": 0.29}, "electronic_permittivity_in_the_slab's_middle_in_r²SCAN": 4.9, "change_of_the_vacuum_level_from_the_clean_face's_in_r²SCAN_eV": -0.76}, "lines": [{"line": "Zr 3d5/2", "atom": "Zr1", "which_is": "Zr in C6H18N3Zr, bonded to 3 N, and to 3 O of the surface", "atoms_like_it_with_itself": 1, "bond_lengths_ang": {"N": [2.06, 2.22, 2.24], "surface O": [2.01, 2.28, 2.38]}, "height_over_the_clean_face's_outermost_heavy_atom_ang": 1.1, "binding_energy_eV": {"r²SCAN": 186.16, "HSE06": 186.18, "PBEsol": 185.86}, "shifts": [{"from": "the substrate's own line", "eV": {"r²SCAN": -0.57, "HSE06": -0.58, "PBEsol": -0.56}, "initial-state_part_in_r²SCAN_eV": -0.49, "final-state_part_in_r²SCAN_eV": -0.08}, {"from": "free Zr(NMe2)4's Zr bonded to 4 N", "eV": {"r²SCAN": 0.94, "HSE06": 0.96, "PBEsol": 0.93}, "initial-state_part_in_r²SCAN_eV": 1.89, "final-state_part_in_r²SCAN_eV": -0.95}], "in_r²SCAN": {"bader_charge_without_and_with_the_hole_e": [2.48, 2.44], "species'_gain_of_bader_electrons_with_the_hole": 0.44, "correction_for_the_hole's_images_already_included_eV": 2.59}}, {"line": "N 1s", "atom": "N2", "which_is": "N in C2H6N, bonded to 2 C, and to Zr of the surface", "atoms_like_it_with_itself": 1, "bond_lengths_ang": {"C": [1.43, 1.44], "surface Zr": [2.11]}, "height_over_the_clean_face's_outermost_heavy_atom_ang": 1.0, "binding_energy_eV": {"r²SCAN": 402.18, "HSE06": 402.18, "PBEsol": 402.39}, "shifts": [{"from": "free Zr(NMe2)4's N bonded to 2 C and Zr", "eV": {"r²SCAN": -0.66, "HSE06": -0.69, "PBEsol": -0.63}, "initial-state_part_in_r²SCAN_eV": 0.43, "final-state_part_in_r²SCAN_eV": -1.09}], "in_r²SCAN": {"bader_charge_without_and_with_the_hole_e": [-1.26, -1.2], "species'_gain_of_bader_electrons_with_the_hole": 0.28, "correction_for_the_hole's_images_already_included_eV": 2.51}}, {"line": "C 1s", "atom": "C3", "which_is": "C in C2H6N, bonded to 3 H and N", "atoms_like_it_with_itself": 1, "bond_lengths_ang": {"H": [1.09, 1.1, 1.11], "N": [1.44]}, "height_over_the_clean_face's_outermost_heavy_atom_ang": 1.6, "binding_energy_eV": {"r²SCAN": 290.07, "HSE06": 290.08, "PBEsol": 290.06}, "shifts": [{"from": "free Zr(NMe2)4's C bonded to 3 H and N (the mean of 8 such atoms, at 290.89 eV in r²SCAN, which lie from 290.81 to 290.98)", "eV": {"r²SCAN": -0.82, "HSE06": -0.84, "PBEsol": -0.8}, "initial-state_part_in_r²SCAN_eV": 0.44, "final-state_part_in_r²SCAN_eV": -1.26}], "in_r²SCAN": {"bader_charge_without_and_with_the_hole_e": [0.33, -0.79], "species'_gain_of_bader_electrons_with_the_hole": 0.2, "correction_for_the_hole's_images_already_included_eV": 2.56}}, {"line": "C 1s", "atom": "C4", "which_is": "C in C2H6N, bonded to 3 H and N", "atoms_like_it_with_itself": 1, "bond_lengths_ang": {"H": [1.09, 1.1, 1.12], "N": [1.43]}, "height_over_the_clean_face's_outermost_heavy_atom_ang": 1.6, "binding_energy_eV": {"r²SCAN": 290.35, "HSE06": 290.37, "PBEsol": 290.32}, "shifts": [{"from": "free Zr(NMe2)4's C bonded to 3 H and N (the mean of 8 such atoms, at 290.89 eV in r²SCAN, which lie from 290.81 to 290.98)", "eV": {"r²SCAN": -0.54, "HSE06": -0.55, "PBEsol": -0.55}, "initial-state_part_in_r²SCAN_eV": 0.8, "final-state_part_in_r²SCAN_eV": -1.34}], "in_r²SCAN": {"bader_charge_without_and_with_the_hole_e": [0.36, -0.78], "species'_gain_of_bader_electrons_with_the_hole": 0.2, "correction_for_the_hole's_images_already_included_eV": 2.56}}, {"line": "N 1s", "atom": "N5", "which_is": "N in C6H18N3Zr, bonded to 2 C and Zr, and to Zr of the surface", "atoms_like_it_with_itself": 1, "bond_lengths_ang": {"C": [1.46, 1.47], "Zr": [2.22], "surface Zr": [2.37]}, "height_over_the_clean_face's_outermost_heavy_atom_ang": 1.3, "binding_energy_eV": {"r²SCAN": 402.83, "HSE06": 402.92, "PBEsol": 403.02}, "shifts": [{"from": "free Zr(NMe2)4's N bonded to 2 C and Zr", "eV": {"r²SCAN": -0.01, "HSE06": 0.04, "PBEsol": 0.0}, "initial-state_part_in_r²SCAN_eV": 1.05, "final-state_part_in_r²SCAN_eV": -1.06}], "in_r²SCAN": {"bader_charge_without_and_with_the_hole_e": [-1.34, -1.23], "species'_gain_of_bader_electrons_with_the_hole": 0.25, "correction_for_the_hole's_images_already_included_eV": 2.56}}, {"line": "N 1s", "atom": "N6", "which_is": "N in C6H18N3Zr, bonded to 2 C and Zr, and to Zr of the surface", "atoms_like_it_with_itself": 1, "bond_lengths_ang": {"C": [1.46, 1.47], "Zr": [2.24], "surface Zr": [2.32]}, "height_over_the_clean_face's_outermost_heavy_atom_ang": 1.4, "binding_energy_eV": {"r²SCAN": 403.2, "HSE06": 403.29, "PBEsol": 403.39}, "shifts": [{"from": "free Zr(NMe2)4's N bonded to 2 C and Zr", "eV": {"r²SCAN": 0.36, "HSE06": 0.42, "PBEsol": 0.37}, "initial-state_part_in_r²SCAN_eV": 1.46, "final-state_part_in_r²SCAN_eV": -1.1}], "in_r²SCAN": {"bader_charge_without_and_with_the_hole_e": [-1.29, -1.22], "species'_gain_of_bader_electrons_with_the_hole": 0.25, "correction_for_the_hole's_images_already_included_eV": 2.58}}, {"line": "N 1s", "atom": "N7", "which_is": "N in C6H18N3Zr, bonded to 2 C and Zr", "atoms_like_it_with_itself": 1, "bond_lengths_ang": {"C": [1.45, 1.45], "Zr": [2.06]}, "height_over_the_clean_face's_outermost_heavy_atom_ang": 3.0, "binding_energy_eV": {"r²SCAN": 402.83, "HSE06": 402.86, "PBEsol": 403.02}, "shifts": [{"from": "free Zr(NMe2)4's N bonded to 2 C and Zr", "eV": {"r²SCAN": -0.02, "HSE06": -0.01, "PBEsol": 0.0}, "initial-state_part_in_r²SCAN_eV": 0.98, "final-state_part_in_r²SCAN_eV": -1.0}], "in_r²SCAN": {"bader_charge_without_and_with_the_hole_e": [-1.3, -1.21], "species'_gain_of_bader_electrons_with_the_hole": 0.25, "correction_for_the_hole's_images_already_included_eV": 2.77}}, {"line": "C 1s", "atom": "C8", "which_is": "C in C6H18N3Zr, bonded to 3 H and N", "atoms_like_it_with_itself": 1, "bond_lengths_ang": {"H": [1.09, 1.1, 1.1], "N": [1.46]}, "height_over_the_clean_face's_outermost_heavy_atom_ang": 2.0, "binding_energy_eV": {"r²SCAN": 289.97, "HSE06": 289.99, "PBEsol": 289.94}, "shifts": [{"from": "free Zr(NMe2)4's C bonded to 3 H and N (the mean of 8 such atoms, at 290.89 eV in r²SCAN, which lie from 290.81 to 290.98)", "eV": {"r²SCAN": -0.93, "HSE06": -0.93, "PBEsol": -0.92}, "initial-state_part_in_r²SCAN_eV": 0.33, "final-state_part_in_r²SCAN_eV": -1.26}], "in_r²SCAN": {"bader_charge_without_and_with_the_hole_e": [0.29, -0.8], "species'_gain_of_bader_electrons_with_the_hole": 0.2, "correction_for_the_hole's_images_already_included_eV": 2.63}}, {"line": "C 1s", "atom": "C9", "which_is": "C in C6H18N3Zr, bonded to 3 H and N", "atoms_like_it_with_itself": 5, "bond_lengths_ang": {"H": [1.09, 1.1, 1.1], "N": [1.47]}, "height_over_the_clean_face's_outermost_heavy_atom_ang": 2.2, "binding_energy_eV": {"r²SCAN": 290.56, "HSE06": 290.58, "PBEsol": 290.52}, "shifts": [{"from": "free Zr(NMe2)4's C bonded to 3 H and N (the mean of 8 such atoms, at 290.89 eV in r²SCAN, which lie from 290.81 to 290.98)", "eV": {"r²SCAN": -0.34, "HSE06": -0.34, "PBEsol": -0.34}, "initial-state_part_in_r²SCAN_eV": 0.8, "final-state_part_in_r²SCAN_eV": -1.14}], "in_r²SCAN": {"bader_charge_without_and_with_the_hole_e": [0.31, -0.8], "species'_gain_of_bader_electrons_with_the_hole": 0.18, "range_of_the_like_atoms'_initial-state_shifts_from_this_one_eV": [-0.08, 0.29], "correction_for_the_hole's_images_already_included_eV": 2.65}}, {"line": "O 1s", "atom": "O10", "which_is": "surface O bonded to 3 Zr, and to Zr of the species", "atoms_like_it_with_itself": 2, "bond_lengths_ang": {"Zr": [2.22, 2.32, 2.34], "species Zr": [2.28]}, "height_over_the_clean_face's_outermost_heavy_atom_ang": -0.5, "binding_energy_eV": {"r²SCAN": 535.07, "HSE06": 535.11, "PBEsol": 535.26}, "shifts": [{"from": "the substrate's own line", "eV": {"r²SCAN": -0.08, "HSE06": -0.06, "PBEsol": -0.08}, "initial-state_part_in_r²SCAN_eV": -0.02, "final-state_part_in_r²SCAN_eV": -0.06}], "in_r²SCAN": {"bader_charge_without_and_with_the_hole_e": [-1.36, -0.84], "correction_for_the_hole's_images_already_included_eV": 2.41}}, {"line": "Zr 3d5/2", "atom": "Zr11", "which_is": "surface Zr bonded to 6 O, and to N of the species", "atoms_like_it_with_itself": 3, "bond_lengths_ang": {"O": [2.05, 2.12, 2.14, 2.15, 2.25, 2.34], "species N": [2.32]}, "height_over_the_clean_face's_outermost_heavy_atom_ang": -0.9, "binding_energy_eV": {"r²SCAN": 186.56, "HSE06": 186.6, "PBEsol": 186.26}, "shifts": [{"from": "the substrate's own line", "eV": {"r²SCAN": -0.17, "HSE06": -0.16, "PBEsol": -0.17}, "initial-state_part_in_r²SCAN_eV": -0.12, "final-state_part_in_r²SCAN_eV": -0.05}], "in_r²SCAN": {"bader_charge_without_and_with_the_hole_e": [2.61, 2.63], "range_of_the_like_atoms'_initial-state_shifts_from_this_one_eV": [-0.21, 0.04], "correction_for_the_hole's_images_already_included_eV": 2.39}}, {"line": "O 1s", "atom": "O12", "which_is": "surface O bonded to 2 Zr, and to Zr of the species", "atoms_like_it_with_itself": 1, "bond_lengths_ang": {"Zr": [2.08, 2.25], "species Zr": [2.01]}, "height_over_the_clean_face's_outermost_heavy_atom_ang": 0.1, "binding_energy_eV": {"r²SCAN": 534.99, "HSE06": 535.0, "PBEsol": 535.18}, "shifts": [{"from": "the substrate's own line", "eV": {"r²SCAN": -0.16, "HSE06": -0.18, "PBEsol": -0.16}, "initial-state_part_in_r²SCAN_eV": -0.23, "final-state_part_in_r²SCAN_eV": 0.07}], "in_r²SCAN": {"bader_charge_without_and_with_the_hole_e": [-1.27, -0.8], "correction_for_the_hole's_images_already_included_eV": 2.45}}], "agreement_of_the_functionals": {"shifts_whose_sign_they_agree_on": 10, "shifts_whose_sign_they_disagree_on": 0, "other_shifts_within_0.1_eV_of_zero_in_one_or_more": 3, "their_mean_span": "0.03 eV, or 6% of the shifts' mean size"}, "clean_face's_top_atoms'_binding_energies_in_r²SCAN_eV": ["O bonded to 2 Zr, 0.0 Å deep: 534.21", "Zr bonded to 6 O, 1.4 Å deep: 186.75", "O bonded to 3 Zr, 0.4 Å deep: 534.88", "Zr bonded to 7 O, 1.4 Å deep: 186.50", "O bonded to 4 Zr, 2.1 Å deep: 535.05", "O bonded to 3 Zr, 0.9 Å deep: 534.73", "O bonded to 3 Zr, 2.5 Å deep: 534.99"], "structure": {"about": "In Å, with z along the outward normal. The atoms with lines are numbered, and the rest of the species and the slab's nearest atoms follow.", "cell_ang": [[11.97, 0.0, 0.0], [-4.981, 11.115, 0.0], [0.0, 0.0, 24.0]], "atoms": ["Zr1 0.00 0.00 0.00", "N2 2.30 -3.15 -0.12", "C3 2.56 -4.42 0.50", "C4 3.12 -2.13 0.47", "N5 -1.22 -1.85 0.19", "N6 -0.99 1.99 0.23", "N7 0.88 0.00 1.86", "C8 -0.73 -3.04 0.87", "C9 -0.22 2.96 1.02", "O10 -1.59 0.20 -1.62", "Zr11 -0.57 2.25 -2.04", "O12 1.18 1.21 -1.08", "C 2.13 0.70 2.12", "C 0.29 -0.49 3.09", "H 1.98 1.55 2.80", "H 2.86 0.03 2.59", "H 2.56 1.07 1.20", "H 0.92 -1.26 3.56", "H -0.69 -0.94 2.90", "H 0.16 0.32 3.82", "H 3.63 -4.72 0.41", "H 2.35 -4.39 1.58", "H 1.94 -5.21 0.07", "H 2.92 -1.14 0.05", "H 4.21 -2.35 0.36", "H 2.95 -2.05 1.56", "C -2.58 -1.59 0.66", "H 0.30 -3.25 0.57", "H -1.37 -3.91 0.63", "H -0.76 -2.93 1.96", "H -3.04 -0.74 0.16", "H -3.23 -2.46 0.48", "H -2.60 -1.39 1.75", "C -2.39 2.11 0.63", "H -3.03 1.43 0.05", "H -2.53 1.85 1.69", "H -2.77 3.13 0.48", "H 0.83 2.92 0.74", "H -0.59 3.98 0.85", "H -0.30 2.74 2.09", "O 0.83 3.75 -2.08", "Zr 2.18 0.32 -2.67", "Zr 2.08 -3.13 -2.22", "O 0.45 1.21 -3.58", "O -1.65 4.06 -1.64", "O -2.33 2.17 -3.25", "Zr -3.57 0.58 -2.56", "O -4.61 4.90 -1.15", "Zr -1.16 -2.02 -2.18", "O 0.86 -1.24 -1.84", "O 4.04 0.28 -1.63", "O -2.39 -3.59 -1.63", "O -0.76 7.56 -1.92", "O 1.75 8.61 -1.15", "O -3.12 -1.43 -3.01", "Zr 0.22 9.48 -2.04", "O 0.07 -3.70 -2.25", "O 3.16 2.25 -3.11", "Zr -0.41 5.58 -2.35", "O -4.70 2.40 -2.31", "Zr -6.17 5.73 -2.07", "O 2.46 -5.07 -3.05", "Zr -3.52 4.09 -2.61", "O 3.12 -1.55 -3.19"]}, "run_times": ["the ground state of a slab in VASP, in PBEsol and then r²SCAN and then HSE06, with its answer to a field (145 atoms): 2,993 s on 16 vCPUs (Intel Xeon).", "a core hole of a slab in VASP, in PBEsol and then r²SCAN and then HSE06, 12 runs (145 atoms): 1,491 to 3,261 s each on 16 vCPUs (AMD EPYC, Intel Xeon)."]}